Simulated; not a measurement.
{"formula": "KNbS2", "space_group": "P6_3/mmc", "property": "point defect", "of": {"defect": "interstitial H"}, "method": {"name": "HSE06 supercell at one k-point, with the atoms held where r²SCAN left them after a search in PBEsol, and corrected for its size", "program": "VASP 6.6.1, with our DFT code for the band gap and the permittivities, and pydefect 0.10.1 for the correction", "known_error": "Hydrogen's levels were 0.09 eV from measured ones on average in eight semiconductors."}, "notes": ["Charges from +1 to −1 were calculated, in a supercell of 72 atoms whose images lie 10.4 Å apart. There, at one mean-value k-point, away from Γ, VASP relaxed ten defect structures with PBEsol, and then, with r²SCAN, the best at each charge that the defect held. A relaxation stops, often at its first step in the second functional, once it is predicted to gain under 4 meV more in the first or 8 meV in the second, and that gain is counted. One that runs out of steps may have up to 50 meV left. The size correction (after Kumagai and Oba) uses a static permittivity of 7.4 to 13.8 by axis.", "Only its likeliest places were calculated, so a lower one may have been missed. Only the nearest neighbours are listed, so longer bonds may be left out."], "caution": "Some of these results are doubtful; see the notes after them.", "structure": {"cell": {"a": 3.463, "c": 15.542}, "sites": [["K", "2a", 0, 0, 0], ["Nb", "2b", 0, 0, 0.25], ["S", "4f", "1/3", "2/3", 0.1512]], "relaxed_in": "r²SCAN", "starting_structure": "a calculated one from the Materials Project"}, "values": {"host_band_gap_eV": 1.29, "stable_charges": [1, -1], "further_charges_may_be_stable": true, "transition_levels": [{"charges": "+1/-1", "above_valence_band_eV": 0.9, "below_conduction_band_eV": 0.39}]}, "ground_state": {"method": "r²SCAN", "program": "our DFT code", "energy_above_hull_meV_per_atom": 0, "magnetic_order": "none"}, "notes_on_the_results": {"notes": ["VASP then ran HSE06 on three of the defect's structures and on the perfect cell, with the atoms held. Those are the states that were stable in r²SCAN or might become so, and the hybrid hasn't tested any other charge. The valence-band top is the perfect cell's highest level, moved by r²SCAN's step from its k-point to the true top, and the gap of 1.3 eV is HSE06's by our DFT code.", "As the Fermi level rises through the gap, the defect's charge goes from +1 to −1. (+1/−1) lies 0.90 eV above the valence-band top and 0.39 eV below the conduction-band bottom. It takes more than one electron at once, but there the charge 0 lies 0.09 eV higher, so near that a negative U isn't shown.", "Counting from the valence-band top, the study from r²SCAN's energies, in the same gap, has (+1/−1) at 0.86 eV.", "At a charge of +1, it has 3 Nb at 1.99 Å. At a charge of −1, it has 3 K at 2.21 Å and 3 S at 2.59 to 2.63 Å.", "Another form of this crystal is 5 meV per atom lower, so this one may be unstable to a distortion that this supercell can't hold.", "The remaining notes are on the crystal's structure and ground state.", "At its size, the gap in r²SCAN is typically 20 to 40% too narrow, by our tests, and can be under half the real one."]}, "run_times": {"this_property": ["Our DFT code, r²SCAN single point (8 atoms, 98 k-points): 5 s on 4 vCPUs (Intel Xeon).", "Our DFT code, HSE06 single point with band energies (8 atoms, 128 k-points, bands at 5 k-points): 59 s on 16 vCPUs (Intel Xeon).", "Our DFT code, r²SCAN single point with band energies (8 atoms, 162 k-points, bands at 4 k-points): 7 s on 4 vCPUs (Intel Xeon).", "Our DFT code, r²SCAN DFPT Γ-point phonons, permittivity and Born charges with their ground state (8 atoms, 162 k-points, further k-points of its own for the field's response): 16 s on 16 vCPUs (AMD EPYC).", "pydefect, finite-size charge corrections, 12 runs: 2 to 3 s each on 4 vCPUs, summing to 28 s.", "Its runs, timed or not, include those on the perfect crystal, and the semilocal search for the defect's structures."]}}